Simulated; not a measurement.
{"formula": "FeNb3Te6", "space_group": "P6_322", "property": "relaxed structure and formation energy", "method": {"name": "r²SCAN+rVV10", "program": "dft"}, "notes": ["A learned potential took the relaxation's first steps, and DFT finished it. No distortion of lower symmetry was looked for, except any that an order of spins or orbitals brings, so the crystal may be unstable against one.", "The values with spin–orbit coupling rest on a further run, with no atom moved and the spins started along c. All the others leave it out.", "The hull is built from a list of measured and predicted phases of these elements, in the same method. Most of those were relaxed by a learned potential and then loosely by DFT, which in a few left the potential's cell as it was.", "In our tests the cohesive energies of 22 transition metals missed by 0.4 eV per atom on average, and a compound carries its elements' errors in proportion.", "The states at the Fermi level are averaged over about 0.1 eV.", "A label such as Nb1 counts that element's sites, in the structure's order.", "The formation energy is relative to ferromagnetic bcc Fe, bcc Nb and trigonal Te.", "Our list of phases has no other structure of this formula, so none was compared.", "r²SCAN+rVV10 can give a metal moments that are too large, or that the real one lacks, and can choose the wrong order.", "r²SCAN puts the magnetic metals Cr, Fe and Co too low in energy beside many of their compounds, so this crystal's energy above the hull may be too high."], "structure": {"cell": {"a": 6.472, "c": 13.535}, "sites": [["Fe", "2c", "1/3", "2/3", 0.25], ["Nb", "2a", 0, 0, 0], ["Nb", "4f", "1/3", "2/3", 0.002], ["Te", "12i", 0.0074, 0.3344, 0.868]], "relaxed_in": "r²SCAN+rVV10", "before_relaxation": {"source": "a guess, made by putting other elements into another crystal's structure, and relaxing or resizing it with learned potentials", "space_group": "P6_322", "cell": {"a": 6.494, "c": 13.83}, "sites": [["Fe", "2c", "1/3", "2/3", 0.25], ["Nb", "2a", 0, 0, 0], ["Nb", "4f", "1/3", "2/3", 0.0015], ["Te", "12i", 0.0062, 0.3342, 0.87]]}}, "values": {"formation_energy_eV_per_atom": -0.451, "energy_above_hull_meV_per_atom": 41, "cohesive_energy_eV_per_atom": 4.48, "band_gap_eV": 0.0, "states_at_fermi_level_per_eV_per_atom": 0.45, "unenhanced_sommerfeld_coefficient_mJ_per_K2_per_mol_of_atoms": 1.06, "density_g_per_cm3": 7.44, "volume_Å3_per_atom": 24.55, "magnetic_order": "antiferromagnetic", "kind_of_order_is_decided_in_this_method": true, "net_moment_μB_per_formula_unit": 0.0, "formation_energy_with_spin_orbit_eV_per_atom": -0.445, "band_gap_with_spin_orbit_eV": 0.0, "states_at_fermi_level_with_spin_orbit_per_eV_per_atom": 0.45, "dimensions_of_bonding": 3, "is_polar": false, "nearest_neighbours_Å": {"Fe–Te": 2.72, "Nb–Te": 2.79}, "neighbours": {"Fe": "6 Te at 2.72 Å [FeTe₆ octahedron]", "Nb1": "6 Te at 2.79 Å [NbTe₆ trigonal prism]", "Nb2": "6 Te (3 at 2.80 and 3 at 2.82 Å) [NbTe₆ trigonal prism]", "Te": "1 Fe at 2.72 Å and 3 Nb (1 at 2.79, 1 at 2.80 and 1 at 2.82 Å)"}, "shortest_distances_of_other_pairs_Å": {"Fe–Nb": 3.36, "Nb–Nb": 3.74}, "lowest_mixture_of_other_formulas": [{"formula": "NbTe2", "space_group": "C2/m", "share_of_atoms": 0.9, "formation_energy_eV_per_atom": -0.547, "structure_is_from": "the Materials Project"}, {"formula": "Fe", "share_of_atoms": 0.1}], "energy_above_that_mixture_meV_per_atom": 41}, "notes_on_the_results": {"notes": ["Through its 6 Te, Fe shares faces with 2 Nb, and corners with 12 Nb. Through its 6 Te, Nb1 shares edges with 6 Nb, and corners with 6 Fe. Through its 6 Te, Nb2 shares a face with 1 Fe, edges with 6 Nb, and corners with 3 Fe.", "The relaxed crystal is itself among the listed phases, one built by analogy with a form of FeNb₃S₆."], "on_the_method": {"known_error": "On compounds with a large volume per atom in our tests, it missed measured formation enthalpies by 0.06 eV per atom and volumes by 1.7% on average. Its competing phases and elements may have used any of our builds. Put on one zero, their energies agreed within 0.13 meV per atom in nine of ten, but about one magnetic run in fifty ended in another state."}}, "run_times": {"relaxation_and_ground_state": ["The learned potential PET-OMat, first guess at the structure, which DFT may not use (20 atoms): 11 s on 4 vCPUs (AMD EPYC).", "r²SCAN+rVV10 single point, 2 runs (20 atoms): 32 s (108 k-points, light settings) and 45 s (32 k-points, spin-polarised) on 4 vCPUs (Intel Xeon).", "r²SCAN+rVV10 single point, 10 runs (spin-polarised): from 12 s (20 atoms, 75 k-points, light settings) to 4.7 min (40 atoms, 72 k-points, light settings) on 16 vCPUs, summing to 14 min.", "r²SCAN+rVV10 relaxation (20 atoms, 108 k-points, spin-polarised, 7 steps): 7.0 min on 16 vCPUs (Intel Xeon).", "r²SCAN+rVV10 single point, 6 runs (spin-polarised): from 27 s (20 atoms, 75 k-points, light settings) to 9.9 min (20 atoms, 256 k-points) on 16 vCPUs, summing to 16 min.", "r²SCAN+rVV10 relaxation, 3 runs (spin-polarised): from 41 s (20 atoms, 192 k-points, 2 steps) to 2.2 min (40 atoms, 54 k-points, 5 steps) on 16 vCPUs, summing to 3.8 min.", "r²SCAN+rVV10 single point with band energies (40 atoms, 96 k-points, bands at 90 k-points, spin-polarised): 3.1 min on 16 vCPUs (AMD EPYC).", "r²SCAN+rVV10 single point with density of states (40 atoms, 45 k-points, 360-point k-mesh for the density of states, spin-polarised): 5.0 min on 16 vCPUs (Intel Xeon).", "r²SCAN+rVV10+SOC single point with density of states (40 atoms, 45 k-points, 360-point k-mesh for the density of states): 6.8 min on 16 vCPUs (AMD EPYC).", "Together these used 15 vCPU-hours."]}}